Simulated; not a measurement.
{"formula": "Sr2In3Al", "space_group": "Cm", "property": "Bader charges", "method": {"name": "r²SCAN, with Bader's analysis of the density", "program": "our DFT code", "known_error": "In our tests on over 100 crystals, our DFT code's and VASP's mean charges of an element differed by 0.01 e in the median, and by about 0.3 e at most, in perchlorates, where our DFT code's match a calculation with all the electrons."}, "notes": ["Sites are numbered by element in the order of the structure's list, and are given only where an element's atoms differ by 0.05 e or more.", "A Bader charge is not an oxidation state: in a salt it's usually smaller, and in an alloy it also counts how the atoms share the space.", "Our own script averages the atoms' charges, and gives any maximum of the density on a bond between two like atoms of a non-metal or metalloid to those atoms.", "Electrons between the atoms, as in an electride, count as an atom's unless the density has a maximum there."], "caution": "The crystal's structure or ground state is in some doubt; see the notes after the results.", "values": {"mean_charges_e": {"Sr": 1.32, "In": -0.86, "Al": -0.06}, "charges_of_unlike_sites_e": {"In1": -0.95, "In2": -0.88, "In3": -0.74}, "mean_basin_volumes_Å3": {"Sr": 21.4, "In": 34.5, "Al": 25.2}}, "structure": {"cell": {"a": 11.653, "b": 5.027, "c": 8.132, "beta": 133.9}, "sites": [["Sr", "2a", 0, 0, 0], ["Sr", "2a", 0.0887, 0, 0.5905], ["In", "2a", 0.3757, 0, 0.5647], ["In", "2a", 0.3933, 0, 0.1974], ["In", "2a", 0.706, 0, 0.0261], ["Al", "2a", 0.7081, 0, 0.3912]], "relaxed_in": "r²SCAN", "starting_structure": "a calculated one from the Alexandria database"}, "ground_state": {"method": "r²SCAN", "program": "our DFT code", "energy_above_hull_meV_per_atom": 21, "magnetic_order": "none"}, "notes_on_the_results": {"notes": ["The remaining notes are on the crystal's structure and ground state.", "Another structure of this formula, one from the Materials Project in space group P3m1, lies 5 meV per atom below the crystal."]}, "run_times": {"this_property": ["Our DFT code, r²SCAN single point with Bader charges (6 atoms, 540 k-points): 38 s on 4 vCPUs (AMD EPYC)."]}}